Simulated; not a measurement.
{"formula": "Y3Rh2IrZn3", "space_group": "P-62m", "property": "optical response and colour of a metal", "method": {"name": "r²SCAN", "program": "dft", "known_error": "In our tests on 21 metals, its reflectance near 633 nm missed the measured one by 4 percentage points in the median, but by 19 to 28 in copper, TiN and AuAl₂, and in an earlier test by 38 in VN."}, "notes": ["The spectrum is that of independent particles, without local fields or spin–orbit coupling. The free electrons' damping isn't calculated, but taken as 0.1 eV. The transitions between bands are smeared by 0.1 eV, and their lifetimes, which would smooth peaks and dips, are left out.", "A reflectance is a flat surface's at normal incidence, and the colour is that of its mirror reflection in daylight. They and ε are means over polarisations. The film is free-standing and has that mean ε, and the sunlight is AM1.5G. The sphere is far smaller than the wavelength, and a value for a range is a mean over photon energy. The dip is the lowest clear local minimum from 390 to 750 nm, and its place is only rough.", "The lowest plasmon is taken as the first energy at which ε₁ rises through zero with an ε₂ under 2, or under 5 if that zero is sharp. The strongest peak of energy loss can lie far higher. Over 8 eV ε₁ often grazes zero, so the plasmon can be many eV wide, and another zero could have counted. Its energy hasn't been tested against measurement."], "structure": {"cell": {"a": 7.069, "c": 3.913}, "sites": [["Y", "3f", 0.4078, 0, 0], ["Rh", "2d", "1/3", "2/3", 0.5], ["Ir", "1a", 0, 0, 0], ["Zn", "3g", 0.756, 0, 0.5]], "relaxed_in": "r²SCAN", "starting_structure": "a calculated one from the Open Quantum Materials Database"}, "values": {"unscreened_plasma_energy_of_free_electrons_eV": 3.69, "least_unscreened_plasma_energy_over_polarisations_eV": 3.56, "polarisation_of_plasmon_and_onset": "none, as they are those of the mean ε", "lowest_plasmon_eV": 13.83, "interband_onset_eV": null, "reflectance_percent": {"450 nm": 56, "550 nm": 56, "633 nm": 56, "650 nm": 57}, "permittivity_at_633_nm": {"ε1": -1.6, "ε2": 20}, "dip_in_reflectance": {"wavelength_nm": 400, "reflectance_percent": 54}, "interband_ε2": {"0.5 eV": 55, "0.75 eV": 40, "1 eV": 46, "1.25 eV": 42, "1.5 eV": 27, "2 eV": 20, "3 eV": 14, "5 eV": 6.9}, "plasmonic_quality_−ε1/ε2_at_633_nm": 0.08, "colour_CIELAB": {"L*": 80, "a*": 0, "b*": 0, "C*": 1}, "sunlight_absorbed_by_an_opaque_piece_percent": 39, "daylight_through_a_10_nm_film_percent": 21, "width_of_hyperbolic_range_eV": 0.0, "absorption_of_a_small_sphere_in_water_um2_per_um3": {"400 to 700 nm": 15, "700 to 1350 nm": 4.4}, "mean_interband_ε2_from_800_to_2500_nm": 42}, "ground_state": {"method": "r²SCAN", "program": "dft", "energy_above_hull_meV_per_atom": 27, "magnetic_order": "none"}, "notes_on_the_results": {"notes": ["The free electrons' plasma energy is 3.69 eV (3.6 across c and 3.9 along c). The mean ε₁ first rises through zero at 0.79 eV, but with an ε₂ of 41 that is too damped to count as a plasmon. The lowest zero that is sharp, or has little loss, is the plasmon at 13.83 eV.", "Up to 8 eV, the mean ε₂ of the transitions between bands has a local peak of 7.6 at 5.1 eV. It is already over 1 at 0.3 eV, the lowest energy that is looked at, so no onset is given. A clear window, in which it stays under 1 just above the plasmon, is looked for only where the plasmon lies under 5 eV.", "At 633 nm, by axis, ε is −4.2 + 19i across c and 3.5 + 23i along c. Depending on the polarisation, it reflects 57% across c and 54% along c, a contrast of 4 points by the unrounded values.", "Between 0.5 and 5 eV, a small sphere of it in water absorbs with its most prominent peak at 4.16 eV, where its cross-section for each volume is 80 μm² per μm³ and ε is −3.2 + 5.1i for the polarisation that absorbs most. The sphere's plasmon needs ε₁ near −3.5 and a small ε₂.", "From 1.51 eV to 2.32 eV, ε₁ is negative for one polarisation and positive for another, and that is the widest of several such stretches. But to count as hyperbolic it has to be larger in size than ε₂ in both, and no such range is 0.05 eV wide. Within that stretch it comes nearest at 2.00 eV, where ε is −3.9 + 19i across c and 3.6 + 24i along c."]}, "run_times": {"this_property": ["r²SCAN single point with independent-particle optics (9 atoms, 396 k-points, 142 bands, k·p interpolation between the k-points): 77 s on 4 vCPUs (AMD EPYC)."]}}